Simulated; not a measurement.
{"formula": "LaNbRu", "space_group": "P4/nmm", "property": "relaxed structure and formation energy", "method": {"name": "r²SCAN", "program": "dft", "known_error": "On alloys and other crystals with few anions or none in our tests, it missed measured formation enthalpies by 0.05 eV per atom and volumes by 1.5% on average. Its competing phases and elements may have used any of our builds. Put on one zero, their energies agreed within 0.13 meV per atom in nine of ten, but about one magnetic run in fifty ended in another state."}, "notes": ["A learned potential took the relaxation's first steps, and DFT finished it. No distortion of lower symmetry was looked for, except any that an order of spins or orbitals brings, so the crystal may be unstable against one.", "The hull is built from a list of measured and predicted phases of these elements, in the same method. Most of those were relaxed by a learned potential and then loosely by DFT, which in a few left the potential's cell as it was.", "In our tests the cohesive energies of 22 transition metals missed by 0.4 eV per atom on average, and a compound carries its elements' errors in proportion.", "The states at the Fermi level are averaged over about 0.1 eV.", "Our list of phases has no other structure of this formula, so none was compared."], "structure": {"origin_choice": 2, "cell": {"a": 4.561, "c": 6.667}, "sites": [["La", "2c", 0.25, 0.25, 0.3666], ["Nb", "2a", 0.75, 0.25, 0], ["Ru", "2c", 0.25, 0.25, 0.8185]], "relaxed_in": "r²SCAN", "before_relaxation": {"source": "a calculated one from the Open Quantum Materials Database", "space_group": "P4/nmm", "origin_choice": 2, "cell": {"a": 4.578, "c": 6.666}, "sites": [["La", "2c", 0.25, 0.25, 0.3638], ["Nb", "2a", 0.75, 0.25, 0], ["Ru", "2c", 0.25, 0.25, 0.8145]]}}, "values": {"formation_energy_eV_per_atom": -0.21, "energy_above_hull_meV_per_atom": 87, "cohesive_energy_eV_per_atom": 5.76, "band_gap_eV": 0.0, "states_at_fermi_level_per_eV_per_atom": 1.0, "unenhanced_sommerfeld_coefficient_mJ_per_K2_per_mol_of_atoms": 2.36, "density_g_per_cm3": 7.97, "volume_Å3_per_atom": 23.11, "magnetic_order": "none", "dimensions_of_bonding": 3, "is_polar": false, "nearest_neighbours_Å": {"Nb–Ru": 2.58, "La–Ru": 3.01}, "neighbours": {"La": "6 Ru (1 at 3.01, 4 at 3.45 and 1 at 3.65 Å), 4 Nb at 3.34 Å and 4 La at 3.68 Å", "Nb": "4 Ru at 2.58 Å, 4 Nb at 3.22 Å and 4 La at 3.34 Å", "Ru": "4 Nb at 2.58 Å and 5 La (1 at 3.01 and 4 at 3.45 Å)"}, "lowest_mixture_of_other_formulas": [{"formula": "La2Ru", "space_group": "Pnma", "share_of_atoms": 0.5, "formation_energy_eV_per_atom": -0.319, "structure_is_from": "OQMD"}, {"formula": "Nb2Ru", "space_group": "P-3m1", "share_of_atoms": 0.5, "formation_energy_eV_per_atom": -0.275, "structure_is_from": "OQMD"}], "energy_above_that_mixture_meV_per_atom": 87}, "notes_on_the_results": {"notes": ["The formation energy is relative to double hcp La, bcc Nb and hcp Ru.", "No lower state came from starting with parallel or opposed spins."]}, "run_times": {"relaxation_and_ground_state": ["The learned potential PET-MAD, first guess at the structure, which DFT may not use (6 atoms): 11 s on 4 vCPUs (AMD EPYC).", "r²SCAN single point, 17 runs: from 10 s (6 atoms, 256 k-points, light settings) to 51 s (12 atoms, 128 k-points, spin-polarised, light settings) on 4 vCPUs (Intel Xeon), summing to 7.7 min.", "r²SCAN relaxation (6 atoms, 294 k-points, 6 steps): 18 s on 4 vCPUs (Intel Xeon).", "r²SCAN relaxation (6 atoms, 640 k-points, 5 steps): 14 s on 16 vCPUs (Intel Xeon).", "r²SCAN single point with band energies (6 atoms, 288 k-points, bands at 157 k-points): 21 s on 4 vCPUs (Intel Xeon).", "Together these used 38 vCPU-minutes."]}}